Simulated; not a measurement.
{"formula": "Rb2TbGaSi4O12", "space_group": "C2/c", "property": "electric field gradients and quadrupole couplings", "method": {"name": "r²SCAN", "program": "our DFT code", "known_error": "In our tests on 74 crystals, 83 quadrupole couplings of various elements lay typically 10% from the measured ones, and within 25% four times in five, though small ones can be far off."}, "notes": ["The gradients are for atoms at rest. Vzz is the tensor's principal value of largest size. A coupling is the size of eQVzz/h, for the isotope's tabulated quadrupole moment Q (Stone, IAEA, INDC(NDS)-0833, 2021). A site's number counts its element's sites in the structure's order.", "Any hyperfine field from the 4f moments of Tb is left out.", "The remaining notes are on the crystal's structure and ground state.", "Tb is calculated as trivalent, with its 4f electrons held in the core, so their moment and levels are left out. Its PAW file is pslibrary's, regenerated with an added f projector that was set by agreement with VASP.", "Tb's filled 4f level can really lie above the anions' bands, and narrow the gap greatly.", "The gap in r²SCAN is usually too narrow, unless a real 4f level lies inside it."], "caution": "Some of these results are doubtful; see the notes after them.", "values": {"sites": {"Rb1": {"Vzz_1e21_V_per_m2": -5.02, "asymmetry": 0.62, "isotope": "87Rb", "quadrupole_coupling_size_MHz": 16.2, "highest_NQR_line_MHz": 8.61}, "Rb2": {"Vzz_1e21_V_per_m2": -2.22, "asymmetry": 0.75, "isotope": "87Rb", "quadrupole_coupling_size_MHz": 7.17, "highest_NQR_line_MHz": 3.9}, "Tb": {"Vzz_1e21_V_per_m2": null}, "Ga": {"Vzz_1e21_V_per_m2": 2.94, "asymmetry": 0.38, "Vzz_axis": "at 49° to its shortest bond (to O)", "isotope": "69Ga", "quadrupole_coupling_size_MHz": 12.2, "highest_NQR_line_MHz": 6.23}, "Si1": {"Vzz_1e21_V_per_m2": 1.36, "asymmetry": 0.66}, "Si2": {"Vzz_1e21_V_per_m2": -2.7, "asymmetry": 0.41}, "Si3": {"Vzz_1e21_V_per_m2": -1.11, "asymmetry": 0.46}, "Si4": {"Vzz_1e21_V_per_m2": -3.89, "asymmetry": 0.84}, "O1": {"Vzz_1e21_V_per_m2": 7.34, "asymmetry": 0.57, "isotope": "17O", "quadrupole_coupling_size_MHz": 4.55, "highest_NQR_line_MHz": 1.29}, "O2": {"Vzz_1e21_V_per_m2": 7.29, "asymmetry": 0.63, "isotope": "17O", "quadrupole_coupling_size_MHz": 4.51, "highest_NQR_line_MHz": 1.27}, "O3": {"Vzz_1e21_V_per_m2": 7.76, "asymmetry": 0.36, "isotope": "17O", "quadrupole_coupling_size_MHz": 4.81, "highest_NQR_line_MHz": 1.41}, "O4": {"Vzz_1e21_V_per_m2": 8.69, "asymmetry": 0.2, "isotope": "17O", "quadrupole_coupling_size_MHz": 5.38, "highest_NQR_line_MHz": 1.6}, "O5": {"Vzz_1e21_V_per_m2": 7.72, "asymmetry": 0.25, "isotope": "17O", "quadrupole_coupling_size_MHz": 4.78, "highest_NQR_line_MHz": 1.42}, "O6": {"Vzz_1e21_V_per_m2": 7.76, "asymmetry": 0.44, "isotope": "17O", "quadrupole_coupling_size_MHz": 4.81, "highest_NQR_line_MHz": 1.39}, "O7": {"Vzz_1e21_V_per_m2": 6.28, "asymmetry": 0.9, "isotope": "17O", "quadrupole_coupling_size_MHz": 3.89, "highest_NQR_line_MHz": 1.05}, "O8": {"Vzz_1e21_V_per_m2": 4.38, "asymmetry": 0.09, "isotope": "17O", "quadrupole_coupling_size_MHz": 2.71, "highest_NQR_line_MHz": 0.812}, "O9": {"Vzz_1e21_V_per_m2": 8.33, "asymmetry": 0.32, "isotope": "17O", "quadrupole_coupling_size_MHz": 5.16, "highest_NQR_line_MHz": 1.52}, "O10": {"Vzz_1e21_V_per_m2": 4.32, "asymmetry": 0.66, "isotope": "17O", "quadrupole_coupling_size_MHz": 2.68, "highest_NQR_line_MHz": 0.749}, "O11": {"Vzz_1e21_V_per_m2": 4.45, "asymmetry": 0.19, "isotope": "17O", "quadrupole_coupling_size_MHz": 2.75, "highest_NQR_line_MHz": 0.82}, "O12": {"Vzz_1e21_V_per_m2": 3.76, "asymmetry": 0.31, "isotope": "17O", "quadrupole_coupling_size_MHz": 2.33, "highest_NQR_line_MHz": 0.685}}}, "structure": {"cell": {"a": 26.925, "b": 7.282, "c": 14.902, "beta": 123.23}, "sites": [["Rb", "8f", 0.0351, 0.2348, 0.4538], ["Rb", "8f", 0.1913, 0.0056, 0.9659], ["Tb", "8f", 0.231, 0.2184, 0.7505], ["Ga", "8f", 0.0698, 0.2006, 0.7255], ["Si", "8f", 0.0622, 0.2722, 0.9216], ["Si", "8f", 0.1198, 0.1411, 0.1605], ["Si", "8f", 0.163, 0.4755, 0.2967], ["Si", "8f", 0.168, 0.4704, 0.5091], ["O", "8f", 0.0055, 0.3281, 0.6207], ["O", "8f", 0.0669, 0.138, 0.8405], ["O", "8f", 0.0728, 0.0089, 0.1637], ["O", "8f", 0.0927, 0.1564, 0.0324], ["O", "8f", 0.0976, 0.5368, 0.4406], ["O", "8f", 0.1129, 0.3434, 0.2018], ["O", "8f", 0.1417, 0.3107, 0.7727], ["O", "8f", 0.1727, 0.2929, 0.5765], ["O", "8f", 0.1776, 0.4036, 0.4124], ["O", "8f", 0.1879, 0.0766, 0.2267], ["O", "8f", 0.2122, 0.3634, 0.075], ["O", "8f", 0.2228, 0.4795, 0.2973]], "relaxed_in": "r²SCAN", "starting_structure": "a measured one from the Crystallography Open Database"}, "ground_state": {"method": "r²SCAN", "program": "our DFT code", "energy_above_hull_meV_per_atom": 0, "magnetic_order_without_4f_moments": "none"}, "notes_on_the_results": {"notes": ["In 10²¹ V/m², Vzz comes out as +24.5 (asymmetry 0.42) at Tb. That isn't given as a value, since the 4f electrons are frozen as a round shell, which leaves out their own gradient.", "By Löwdin's projections, Ga's p orbital along the axis of Vzz holds 0.40 electrons, and the two across it 0.42 each on average. These counts move charge from anions to cations, so they compare only between sites with like neighbours, and to about 0.03 electron. In our tests an imbalance of under 0.2 electron followed the gradient poorly.", "Where the asymmetry is near 1, Vzz's sign and axis say little."]}, "run_times": {"this_property": ["Our DFT code, r²SCAN single point with electric field gradients (80 atoms, 40 k-points): 48 s on 16 vCPUs (AMD EPYC).", "Our DFT code, r²SCAN single point (80 atoms, 40 k-points): 90 s on 16 vCPUs (AMD EPYC).", "Together these used 37 vCPU-minutes."]}}